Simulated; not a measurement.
{"formula": "Ni2SnS3", "space_group": "P-3m1", "property": "orbital make-up of the electronic states", "method": {"name": "r²SCAN, with Löwdin's projections of the states", "program": "our DFT code", "known_error": "In our tests on 61 crystals, our DFT code and VASP agreed within 0.05 eV on a centre and 1 point on a share nine times in ten, but another choice of orbitals often changes a share by 10 to 60% of itself, and typically moves a centre by 0.1 eV, or by 0.3 for an early metal's d and 0.7 for a metal's p."}, "notes": ["Our DFT code projects the states on free atoms' orbitals, made orthogonal by Löwdin's method, and our own script averages over energy, so counts and shares are approximate.", "A shell's centre is the mean energy of the middle 80% of its filled states, over all its element's atoms, and its marks are the means around their 10% and 90% points. Its count includes its share of the bonds, so a formally empty shell has one too.", "Energies are from the Fermi level, and states are counted down to −12 eV, or −17 for Sn 5s, Sn 5p and S 3p. A shell may have gaps between its marks, so its centre is a mean and needn't be a level. Weight in a distant band can pull a mark far out, and the centre too.", "Densities of states are of both spins, and are converged to about 5%, except beside narrow peaks and in dips. Those at the Fermi level are averaged over about 0.1 eV, so beside a steep edge they take in its tail.", "The rest of the states lies in shells that aren't named, such as most elements' outer s, or in no orbital, as between the atoms. Most metals' empty p shells aren't projected on, so their neighbours' counts and shares take in part of that weight.", "These states are calculated without spin–orbit coupling, which would split Sn 5p.", "The remaining notes are on the crystal's structure and ground state.", "Without a U, r²SCAN can turn an insulating sulfide or selenide with moments into a metal, as r²SCAN did GaV₄S₈ in our tests, though most such metals had no gap in HSE06 either.", "r²SCAN can give a metal moments that are too large, or that the real one lacks, and can choose the wrong order."], "caution": "The crystal's structure or ground state is in some doubt; see the notes after the results.", "values": {"filled_shells": {"Ni 3d": {"electrons_per_atom": 8.6, "centre_eV": -2.58, "lower_mark_eV": -4.7, "upper_mark_eV": -1.4}, "Sn 5s": {"electrons_per_atom": 1.8, "centre_eV": -6.67, "lower_mark_eV": -9.5, "upper_mark_eV": -1.3}, "Sn 5p": {"electrons_per_atom": 1.9, "centre_eV": null, "lower_mark_eV": null, "upper_mark_eV": -1.2}, "S 3p": {"electrons_per_atom": 4.6, "centre_eV": -4.1, "lower_mark_eV": -6.7, "upper_mark_eV": -1.4}}, "states_at_the_fermi_level_per_eV_per_atom": 0.29, "mean_states_per_eV_per_atom_in_ranges_from_the_fermi_level": {"−1.5 to 0 eV": 0.44, "−0.3 to 0 eV": 0.39, "0 to 0.3 eV": 0.27, "0 to 1.5 eV": 0.45}, "shares_at_the_fermi_level_percent": {"Ni 3d": 43, "S 3p": 32, "Sn 5s": 10, "Sn 5p": 8, "the rest": 7}, "states_at_the_fermi_level_per_eV_per_atom_of_its_element": {"Ni 3d": 0.38, "Sn 5s": 0.17, "Sn 5p": 0.15, "S 3p": 0.19}}, "structure": {"cell": {"a": 6.888, "c": 5.086}, "sites": [["Ni", "1a", 0, 0, 0], ["Ni", "3e", 0.5, 0, 0], ["Sn", "2d", "1/3", "2/3", 0.3883], ["S", "6i", 0.1769, 0.8231, 0.779]], "relaxed_in": "r²SCAN", "starting_structure": "a calculated one from the Alexandria database"}, "ground_state": {"method": "r²SCAN", "program": "our DFT code", "energy_above_hull_meV_per_atom": 59, "magnetic_order": "antiferromagnetic"}, "notes_on_the_results": {"notes": ["Part of Sn 5p lies far down, among the s bands, which pull its lower mark down to −12.6 eV, and can pull its centre too, which comes out at −4.64 eV, so neither is given as a value.", "Within 1.5 eV of the Fermi level the density of states, per eV and atom and averaged over about 0.1 eV, is highest (1.20) at the lower end of that range. Within 1.5 eV of the Fermi level it is lowest (0.22) at −0.50 eV.", "The remaining notes are on the crystal's structure and ground state.", "A non-collinear magnetic order, of which none was calculated, is likely to be lower."]}, "run_times": {"this_property": ["Our DFT code, r²SCAN single point with density of states (24 atoms, 6×6×6 k-mesh, 12×12×12 k-mesh for the density of states, spin-polarised): 4.2 min on 16 vCPUs (AMD EPYC)."]}}